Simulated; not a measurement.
{"formula": "Mg5Zn6Al", "space_group": "Immm", "property": "Bader charges", "method": {"name": "r²SCAN, with Bader's analysis of the density", "program": "our DFT code", "known_error": "In our tests on over 100 crystals, our DFT code's and VASP's mean charges of an element differed by 0.01 e in the median, and by about 0.3 e at most, in perchlorates, where our DFT code's match a calculation with all the electrons."}, "notes": ["Sites are numbered by element in the order of the structure's list, and are given only where an element's atoms differ by 0.05 e or more.", "A Bader charge is not an oxidation state: in a salt it's usually smaller, and in an alloy it also counts how the atoms share the space.", "Our own script averages the atoms' charges, and gives any maximum of the density on a bond between two like atoms of a non-metal or metalloid to those atoms.", "Electrons between the atoms, as in an electride, count as an atom's unless the density has a maximum there."], "structure": {"cell": {"a": 4.63, "b": 6.412, "c": 13.746}, "sites": [["Mg", "2a", 0, 0, 0], ["Mg", "4i", 0, 0, 0.3246], ["Mg", "4j", 0.5, 0, 0.1628], ["Zn", "4h", 0, 0.2249, 0.5], ["Zn", "8l", 0, 0.264, 0.161], ["Al", "2d", 0.5, 0, 0.5]], "relaxed_in": "r²SCAN", "starting_structure": "a calculated one from the Alexandria database"}, "values": {"mean_charges_e": {"Mg": 1.55, "Zn": -1.39, "Al": 0.63}, "charges_of_unlike_sites_e": {"Zn1": -1.22, "Zn2": -1.48}, "mean_basin_volumes_Å3": {"Mg": 6.4, "Zn": 26.3, "Al": 14.3}}, "ground_state": {"method": "r²SCAN", "program": "our DFT code", "energy_above_hull_meV_per_atom": 90, "magnetic_order": "none"}, "notes_on_the_results": {"notes": ["The remaining notes are on the crystal's structure and ground state.", "The crystal's relaxation began in space group C2/m with 12 atoms in the primitive cell, and ended within 0.03 Å of the higher symmetry of space group Immm."]}, "run_times": {"this_property": ["Our DFT code, r²SCAN single point with Bader charges (12 atoms, 440 k-points): 17 s on 16 vCPUs (AMD EPYC)."]}}